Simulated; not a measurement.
{"formula": "Rb2KRuO4", "space_group": "C2", "property": "relaxed structure and formation energy", "method": {"name": "r²SCAN", "program": "dft", "known_error": "On oxides and halides in our tests, it missed measured formation enthalpies by 0.07 eV per atom and volumes by 1% on average. Its competing phases and elements may have used any of our builds. Put on one zero, their energies agreed within 0.13 meV per atom in nine of ten, but about one magnetic run in fifty ended in another state."}, "notes": ["The hull is built from a list of measured and predicted phases of these elements, in the same method. Most of those were relaxed by a learned potential and then loosely by DFT, which in a few left the potential's cell as it was.", "In our tests the cohesive energies of 22 transition metals missed by 0.4 eV per atom on average, and a compound carries its elements' errors in proportion.", "A label such as Rb1 counts that element's sites, in the structure's order.", "The formation energy is relative to bcc Rb, bcc K, hcp Ru and O₂ molecules.", "Our list of phases has no other structure of this formula, so none was compared.", "Its gap is called direct or indirect in the zone of the magnetic cell, which is twice as large as the crystal's primitive cell and folds its bands.", "The calculation leaves out spin–orbit coupling, which is strong on Ru, and can change or remove the moments, and with them the order and any gap.", "r²SCAN can choose the wrong magnetic order, or give one to a crystal that really has none."], "caution": "Some of these results are doubtful; see the notes after them.", "structure": {"cell": {"a": 8.476, "b": 7.31, "c": 6.652, "beta": 129.41}, "sites": [["Rb", "2a", 0, 0, 0], ["Rb", "2b", 0, 0.7882, 0.5], ["K", "2a", 0, 0.5006, 0], ["Ru", "2b", 0, 0.3059, 0.5], ["O", "4c", 0.173, 0.2078, 0.8273], ["O", "4c", 0.176, 0.4357, 0.4839]], "relaxed_in": "r²SCAN", "before_relaxation": {"source": "a calculated one from the Alexandria database", "space_group": "I-4", "cell": {"a": 6.463, "c": 8.323}, "sites": [["Rb", "2a", 0, 0, 0], ["Rb", "2c", 0, 0.5, 0.25], ["K", "2b", 0, 0, 0.5], ["Ru", "2d", 0, 0.5, 0.75], ["O", "8g", 0.1745, 0.3054, 0.6594]]}}, "values": {"formation_energy_eV_per_atom": -1.411, "energy_above_hull_meV_per_atom": 45, "cohesive_energy_eV_per_atom": 3.91, "band_gap_eV": 0.82, "gap_is_direct": false, "least_direct_gap_eV": 0.86, "density_g_per_cm3": 3.91, "volume_Å3_per_atom": 19.9, "magnetic_order": "antiferromagnetic", "kind_of_order_is_decided_in_this_method": true, "net_moment_μB_per_formula_unit": 0.0, "dimensions_of_bonding": 3, "is_polar": true, "nearest_neighbours_Å": {"Ru–O": 1.83, "K–O": 2.59, "Rb–O": 2.75}, "neighbours": {"Rb1": "6 O (2 at 2.75, 2 at 2.81 and 2 at 3.09 Å)", "Rb2": "8 O (4 at 2.89 to 3.01 and 4 at 3.50 to 3.51 Å)", "K": "6 O (2 at 2.59, 2 at 2.69 and 2 at 3.19 Å)", "Ru": "4 O at 1.83 Å [RuO₄, with angles of 102, 117 and 134°]", "O1": "1 Ru at 1.83 Å, 2 K at 2.69 and 3.19 Å and 4 Rb (2 at 2.81 to 3.09 and 2 at 3.50 to 3.51 Å)", "O2": "1 Ru at 1.83 Å, 1 K at 2.59 Å and 3 Rb (1 at 2.75, 1 at 2.89 and 1 at 3.01 Å)"}, "shortest_distances_of_other_pairs_Å": {"Rb–Ru": 3.53, "K–Ru": 3.62, "Rb–K": 3.65, "Rb–Rb": 3.67}, "lowest_mixture_of_other_formulas": [{"formula": "Rb3RuO4", "space_group": "P-1", "share_of_atoms": 0.667, "formation_energy_eV_per_atom": -1.44, "structure_is_by_analogy": true}, {"formula": "K3RuO4", "space_group": "P-1", "share_of_atoms": 0.333, "formation_energy_eV_per_atom": -1.488, "structure_is_by_analogy": true}], "energy_above_that_mixture_meV_per_atom": 45}, "notes_on_the_results": {"notes": ["DFT reaches this structure both by itself and after a learned potential has taken the relaxation's first steps. No distortion of lower symmetry was looked for, except any that an order of spins or orbitals brings, so the crystal may be unstable against one.", "The crystal's relaxation began in space group I-4 with 8 atoms in the primitive cell, and didn't keep that symmetry.", "Without a U, the gap in r²SCAN of a compound with moments on an open d shell can be several times too narrow."]}, "run_times": {"relaxation_and_ground_state": ["The learned potential PET-MAD, first guess at the structure, which DFT may not use (8 atoms): 10 s on 4 vCPUs (AMD EPYC).", "r²SCAN single point, 17 runs: from 4 s (8 atoms, 72 k-points, light settings) to 29 s (16 atoms, 48 k-points, spin-polarised, light settings) on 4 vCPUs (Intel Xeon), summing to 3.2 min.", "r²SCAN single point, 8 runs (16 atoms, spin-polarised): from 8 s (128 k-points) to 20 s (147 k-points) on 16 vCPUs, summing to 96 s.", "r²SCAN relaxation, 3 runs (spin-polarised): from 10 s (8 atoms, 108 k-points, 7 steps) to 21 s (16 atoms, 60 k-points, 2 steps) on 16 vCPUs (Intel Xeon), summing to 51 s.", "r²SCAN relaxation, 2 runs (8 atoms, 4×4×4 k-mesh, spin-polarised): 11 s (2 steps) and 27 s (7 steps) on 4 vCPUs (Intel Xeon).", "r²SCAN single point with band energies, 3 runs (16 atoms, 147 k-points, spin-polarised): from 11 s (bands at 40 k-points) to 22 s (bands at 131 k-points) on 16 vCPUs (AMD EPYC), summing to 45 s.", "Together these used 67 vCPU-minutes."]}}